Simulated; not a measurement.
{"formula": "NdSBr", "space_group": "P2_1/c", "property": "effective masses", "method": {"name": "r²SCAN+rVV10 without spin–orbit coupling or phonons, as the bare bands' conductivity masses, averaged over each edge's carriers at 300 K", "program": "Our DFT code and BoltzTraP2 26.3.1", "known_error": "We have no test with 4f electrons in the core, and in our tests against HSE06 with spin–orbit coupling, r²SCAN's mean masses were 8% off for the electrons of 12 semiconductors and 13% off for the holes of nine, which were mostly too light."}, "notes": ["A carrier's mass is the harmonic mean over directions.", "The distance to the next band is the least at one k-point, among the states within 0.1 eV of the edge.", "Real 4f levels, which are left out, can lie within the gap, and then take the place of a band edge.", "Coordinates of k are in the reciprocal axes of the conventional cell.", "The remaining notes are on the crystal's structure and ground state.", "Nd is calculated as trivalent, with its 4f electrons held in the core, so their moment and levels are left out. Its PAW file is pslibrary's, regenerated with an added f projector that was set by agreement with VASP.", "The gap in r²SCAN+rVV10 is usually too narrow, but the 4f levels that are left out, above all Pr's and Tb's, can really lie inside a wide gap, and make the real one narrower still."], "structure": {"cell": {"a": 6.948, "b": 7.085, "c": 6.921, "beta": 99.15}, "sites": [["Nd", "4e", 0.1824, 0.036, 0.289], ["S", "4e", 0.0553, 0.7402, 0.5076], ["Br", "4e", 0.4137, 0.1126, 0.7154]], "relaxed_in": "r²SCAN+rVV10", "starting_structure": "a measured one from the Crystallography Open Database"}, "values": {"electron_mass_mₑ": 1.0, "electron_masses_by_direction_mₑ": {"at 2° from c": 0.46, "along b": 1.9, "at 2° from the normal to the bc plane": 3.4}, "electron_density_of_states_mass_mₑ": 1.3, "effective_density_of_conduction_states_at_300_K_per_cm3": 3.7e+19, "conduction_bottom_at": "Γ", "distance_to_the_next_conduction_band_eV": 0.03, "hole_mass_mₑ": 1.1, "hole_masses_by_direction_mₑ": {"along c": 0.39, "along b": 5.1, "normal to the bc plane": 41}, "hole_density_of_states_mass_mₑ": 6.1, "effective_density_of_valence_states_at_300_K_per_cm3": 3.7e+20, "valence_top_at": "near k = (0.4, 0.33, 0)", "distance_to_the_next_valence_band_eV": 0.0}, "ground_state": {"method": "r²SCAN+rVV10", "program": "our DFT code", "energy_above_hull_meV_per_atom": 0, "magnetic_order_without_4f_moments": "none"}, "run_times": {"this_property": ["Our DFT code, r²SCAN+rVV10 single point with band energies, 6 runs (12 atoms, 36 k-points): from 8 s (bands at 52 k-points) to 17 s (bands at 320 k-points) on 16 vCPUs (AMD EPYC), summing to 84 s.", "Our DFT code, r²SCAN+rVV10 single point with band energies (12 atoms, 36 k-points, bands at 1 k-point): 9 s on 4 vCPUs (AMD EPYC).", "BoltzTraP2, band interpolation and Boltzmann transport (12 atoms, 5 bands, 823 irreducible k-points): 30 s on 4 vCPUs (Intel Xeon).", "Together these used 25 vCPU-minutes."]}}